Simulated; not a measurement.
{"material": "Fm-3m LaS(100) on Fd-3m TiW(100) [bcc (100)]", "family": "joints between two conductors", "design": {"substrate": "TiW", "film": "LaS", "fit": 1}, "method": "One abrupt interface between two stoichiometric slabs in vacuum, at 0 K, with the film strained to the substrate. Indices are on the axes of each space group's standard setting. Each crystal was relaxed beforehand in r²SCAN+rVV10 in VASP. The learned potential PET-MAD ranked its faces and endings, and with D3 chose the arrangement, and but for magnetic metals and some other magnets set the film's thinning and inner displacements and each slab's far face, which DFT holds as they are. r²SCAN+rVV10 in our DFT code (PAW, 480 eV, dipole correction) relaxed up to 6 Å on each side of the interface, and the same atoms of each slab alone, for up to three pairs of endings. The values are those of the pair with the highest work of separation less the cost of its two cuts, which is the potential's less what the bare slabs gain in DFT.", "check_against_measurements": {"summary": "The works were compared with published values for 30 pairs. The 6 pairs of solid elements, whose values rest on estimated surface energies, were 0.27 J/m² off (root mean square), but the 24 of a metal on a carbide, nitride or boride, mostly measured as liquid drops and then raised by 28% (the median by which the solid metals' calculated surface energies exceed their liquids' measured surface tensions), were 1.3 J/m² too high on average, and their differences hardly beat predicting none (1.15 against 1.26 J/m²). The work functions of 41 faces, nearly all of elements, were 0.31 eV off, and 0.11 eV too low on average. Works between other compounds, and the distance, are unchecked. About a fifth of the library was added after this comparison: most of its magnets, ordered alloys and semimetals, every crystal of over 24 atoms, and those with Pr, Nd or a noble gas.", "properties": {"work of separation": {"bar": "missed, with an error in a change of 1.18 J/m², against a bar of 0.45 and 1.44 for predicting no change", "least_change_taken_as_resolved": "1.45 J/m²"}, "contact potential": {"bar": "missed, with an error in a change of 0.41 eV, against a bar of 0.30 and 0.82 for predicting no change", "least_change_taken_as_resolved": "0.45 eV"}}}, "warnings": ["TiW is a small ordered cell, which stands for a crystal whose mixed atoms are usually disordered.", "Nothing tests how far the two crystals would react in time, or whether this interface could be grown. Other faces, endings or oxygen contents can give very different values."], "substrate": {"formula": "TiW", "space_group": "Fd-3m", "lattice_lengths_A": [6.341, 6.341, 6.341], "face": "(100)", "cells_in_the_ending": 1, "outer_planes_before_relaxing": "TiW, TiW at 1.6 Å", "on_the_relaxed_bare_face": "each element's outermost atom lies at a depth of 0.0 Å for Ti and 0.3 Å for W", "bare_work_function_eV": 3.84}, "film": {"formula": "LaS", "space_group": "Fm-3m", "lattice_lengths_A": [5.866, 5.866, 5.866], "face": "(100)", "cells_in_the_ending": 1, "outer_planes_before_relaxing": "LaS, LaS at 2.9 Å", "on_the_relaxed_bare_face": "each element's outermost atom lies at a depth of 0.0 Å for S and 0.3 Å for La", "note": "The lattice lengths are the unstrained crystal's, and the bare levels the strained film's.", "bare_work_function_eV": 2.09}, "fit": "5 cells of LaS(100) on 4 of TiW(100), with [031] along [011], in 80.4 Å² and 104 atoms; the film is strained by −3.3% and −3.3% in the plane and +1.1% along its normal", "values": {"work_of_separation_J_per_m2": 1.73, "shortest_distance_across_A": 2.5, "contact_potential_eV": -1.75}, "standard_errors": {}, "definitions": {"work_of_separation_J_per_m2": "The energy to part the interface into two relaxed slabs, with the film still strained.", "shortest_distance_across_A": "The shortest distance between an atom of the substrate and one of the film.", "contact_potential_eV": "The film's work function less the substrate's, on the bare faces that join."}, "search": ["the learned potential PET-MAD, with D3's dispersion, relaxed 32 placings, and has a work of separation of 1.93 J/m² for this one", "TiW ends, before relaxing and in one cell of its face, in TiW, TiW at 1.6 Å", "LaS ends, before relaxing and in one cell of its face, in LaS, LaS at 2.9 Å", "TiW's indices are on its ordered cell's axes, and its (100) is the (100) face of its parent bcc"], "other_endings": [], "bonding": "shortest distance across 2.50 Å (S–Ti, the film's atom first); contacts within 1.17 times their covalent radii and 0.7 Å of both atoms' shortest: S–Ti 5.0 per nm² at 2.50–2.62 Å, S–W 3.7 per nm² at 2.52–2.83 Å, La–Ti 3.7 per nm² at 2.86–3.11 Å, La–W 6.2 per nm² at 2.86–3.33 Å", "structure": {"cell_A": [[8.968, 0.0, 0.0], [0.0, 8.968, 0.0], [0.0, 0.0, 35.84]], "symbols": "Ti W Ti W Ti W Ti W Ti W Ti W Ti W Ti W Ti W Ti W Ti W Ti W Ti W Ti W Ti W Ti W Ti W Ti W Ti W Ti W Ti W Ti W Ti W Ti W Ti W Ti W Ti W Ti W Ti W Ti W Ti W Ti W La S La S La S La S La S La S La S La S La S La S La S La S La S La S La S La S La S La S La S La S", "substrate_atoms": 64, "positions_from_the_learned_potential_A": [[2.25, 0.0, 6.65], [8.97, 2.24, 6.89], [2.24, 2.24, 8.22], [0.0, 8.97, 8.24], [8.96, 2.24, 9.82], [2.24, 8.97, 9.85], [0.0, 0.0, 11.42], [2.24, 2.24, 11.42], [2.25, 8.95, 12.98], [8.95, 2.23, 12.98], [2.24, 2.21, 14.49], [0.01, 8.92, 14.59], [0.0, 2.16, 16.08], [2.31, 8.89, 16.14], [0.34, 8.95, 17.85], [2.26, 2.18, 17.33], [2.25, 4.48, 6.65], [8.97, 6.73, 6.89], [2.24, 6.72, 8.22], [0.0, 4.48, 8.24], [8.96, 6.73, 9.82], [2.24, 4.48, 9.85], [0.0, 4.48, 11.42], [2.24, 6.73, 11.42], [2.24, 4.5, 12.97], [8.95, 6.73, 13.01], [2.24, 6.74, 14.6], [8.92, 4.49, 14.55], [8.94, 6.67, 16.33], [2.19, 4.48, 16.02], [0.0, 4.17, 17.71], [2.17, 6.52, 17.58], [6.73, 0.0, 6.65], [4.48, 2.24, 6.89], [6.73, 2.24, 8.22], [4.48, 8.97, 8.24], [4.48, 2.24, 9.82], [6.73, 8.97, 9.85], [4.48, 0.0, 11.42], [6.73, 2.24, 11.42], [6.74, 8.96, 13.01], [4.5, 2.25, 12.98], [6.75, 2.25, 14.62], [4.53, 8.96, 14.59], [4.52, 2.33, 16.01], [6.79, 0.02, 16.3], [4.63, 0.73, 17.93], [6.83, 2.32, 17.63], [6.73, 4.48, 6.65], [4.48, 6.73, 6.89], [6.73, 6.72, 8.22], [4.48, 4.48, 8.24], [4.48, 6.73, 9.82], [6.73, 4.48, 9.85], [4.48, 4.48, 11.42], [6.73, 6.73, 11.42], [6.71, 4.5, 13.0], [4.5, 6.75, 13.01], [6.72, 6.75, 14.69], [4.48, 4.54, 14.55], [4.47, 6.83, 16.35], [6.66, 4.54, 16.26], [4.13, 4.46, 17.71], [6.65, 6.75, 17.74], [8.18, 3.21, 28.92], [0.11, 5.9, 29.19], [0.11, 5.9, 26.09], [8.18, 3.21, 26.09], [8.18, 3.22, 23.1], [0.12, 5.9, 23.14], [0.1, 6.0, 20.16], [8.18, 3.2, 19.93], [1.0, 8.59, 28.92], [1.9, 2.31, 29.19], [1.9, 2.31, 26.09], [1.0, 8.59, 26.09], [1.0, 8.6, 23.16], [1.89, 2.33, 23.09], [1.95, 2.35, 20.06], [0.97, 8.67, 20.27], [4.59, 1.42, 28.92], [5.49, 4.11, 29.19], [5.49, 4.11, 26.09], [4.59, 1.42, 26.09], [4.58, 1.41, 23.2], [5.48, 4.1, 23.13], [5.57, 4.05, 20.18], [4.56, 1.36, 20.38], [6.38, 6.8, 28.92], [7.28, 0.52, 29.19], [7.28, 0.52, 26.09], [6.38, 6.8, 26.09], [6.38, 6.79, 23.16], [7.28, 0.53, 23.15], [7.21, 0.47, 20.16], [6.36, 6.75, 20.25], [2.8, 5.0, 28.92], [3.69, 7.69, 29.19], [3.69, 7.69, 26.09], [2.8, 5.0, 26.09], [2.8, 5.0, 23.08], [3.69, 7.69, 23.09], [3.69, 7.67, 20.03], [2.82, 5.05, 19.9]], "relaxed_positions_A": [[2.25, 0.0, 6.65], [8.97, 2.24, 6.89], [2.24, 2.24, 8.22], [0.0, 8.97, 8.24], [8.96, 2.24, 9.82], [2.24, 8.97, 9.85], [0.0, 0.0, 11.42], [2.24, 2.24, 11.42], [2.24, 8.95, 12.98], [8.96, 2.23, 12.95], [2.27, 2.2, 14.5], [0.0, 8.91, 14.6], [0.01, 2.13, 16.09], [2.34, 8.87, 16.12], [0.42, 8.84, 17.85], [2.32, 2.18, 17.25], [2.25, 4.48, 6.65], [8.97, 6.73, 6.89], [2.24, 6.72, 8.22], [0.0, 4.48, 8.24], [8.96, 6.73, 9.82], [2.24, 4.48, 9.85], [0.0, 4.48, 11.42], [2.24, 6.73, 11.42], [2.24, 4.49, 12.95], [8.95, 6.73, 12.99], [2.24, 6.74, 14.58], [8.91, 4.5, 14.56], [8.9, 6.63, 16.32], [2.18, 4.48, 15.97], [-0.04, 4.17, 17.68], [2.13, 6.48, 17.6], [6.73, 0.0, 6.65], [4.48, 2.24, 6.89], [6.73, 2.24, 8.22], [4.48, 8.97, 8.24], [4.48, 2.24, 9.82], [6.73, 8.97, 9.85], [4.48, 0.0, 11.42], [6.73, 2.24, 11.42], [6.73, 8.94, 13.02], [4.51, 2.24, 12.95], [6.75, 2.22, 14.59], [4.53, 8.98, 14.6], [4.58, 2.38, 16.06], [6.82, -0.0, 16.31], [4.68, 0.69, 17.92], [6.86, 2.3, 17.63], [6.73, 4.48, 6.65], [4.48, 6.73, 6.89], [6.73, 6.72, 8.22], [4.48, 4.48, 8.24], [4.48, 6.73, 9.82], [6.73, 4.48, 9.85], [4.48, 4.48, 11.42], [6.73, 6.73, 11.42], [6.73, 4.51, 13.0], [4.5, 6.74, 12.98], [6.72, 6.75, 14.7], [4.5, 4.54, 14.54], [4.49, 6.88, 16.32], [6.66, 4.55, 16.24], [4.1, 4.63, 17.7], [6.63, 6.74, 17.77], [8.11, 3.2, 28.93], [0.04, 5.89, 29.2], [0.04, 5.89, 26.1], [8.11, 3.2, 26.09], [8.11, 3.2, 23.06], [0.05, 5.88, 23.14], [0.05, 6.01, 20.15], [8.15, 3.2, 19.97], [0.94, 8.58, 28.93], [1.83, 2.3, 29.2], [1.83, 2.3, 26.1], [0.93, 8.58, 26.09], [0.94, 8.57, 23.15], [1.83, 2.3, 23.11], [1.89, 2.34, 20.07], [0.93, 8.69, 20.29], [4.52, 1.4, 28.93], [5.42, 4.09, 29.2], [5.42, 4.09, 26.1], [4.52, 1.4, 26.09], [4.53, 1.4, 23.18], [5.42, 4.09, 23.11], [5.49, 3.99, 20.12], [4.5, 1.32, 20.36], [6.32, 6.78, 28.93], [7.21, 0.51, 29.2], [7.21, 0.51, 26.1], [6.31, 6.78, 26.09], [6.33, 6.78, 23.13], [7.22, 0.51, 23.16], [7.17, 0.44, 20.16], [6.3, 6.71, 20.26], [2.73, 4.99, 28.93], [3.63, 7.68, 29.2], [3.63, 7.68, 26.1], [2.73, 4.99, 26.09], [2.73, 4.99, 23.03], [3.63, 7.67, 23.1], [3.63, 7.66, 20.05], [2.77, 5.03, 19.92]], "largest_force_eV_per_A": 0.079}, "run_times": ["structure search with the learned potential PET-MAD and D3 (104 atoms): 123 s on 16 vCPUs (AMD EPYC).", "r²SCAN+rVV10 relaxation of a slab in our DFT code, 3 runs (40 to 104 atoms): 33 to 320 s each on 16 vCPUs (AMD EPYC).", "r²SCAN+rVV10 single point of a slab in our DFT code, 3 runs (40 to 104 atoms): 49 to 205 s each on 16 vCPUs (AMD EPYC, Intel Xeon)."]}